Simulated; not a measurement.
{"formula": "CuAlO2", "space_group": "R-3m", "property": "point defect", "of": {"defect": "Cu vacancy"}, "method": {"name": "r²SCAN supercell at one k-point, searched from several starting structures in PBEsol, corrected for its size, and set against HSE06's band edges", "program": "VASP 6.6.1, with our DFT code for the band edges and the permittivity, and pydefect 0.10.1 for the correction", "known_error": "This sort of defect wasn't checked systematically, but donors' levels deeper than 0.1 eV were 0.4 eV from measured ones on average, and anion vacancies' 0.6 eV; formation energies were 0.5 eV off for Schottky and Frenkel pairs, nearly all in halides, and a like calculation of neutral oxygen vacancies was 0.8 eV off."}, "notes": ["Charges from +1 to −1 were calculated, in a supercell of 80 atoms whose images lie 9.9 Å apart. There, at one mean-value k-point, away from Γ, VASP relaxed eight defect structures with PBEsol, and then, with r²SCAN, the best at each charge that the defect held. A relaxation stops, often at its first step in the second functional, once it is predicted to gain under 4 meV more in the first or 8 meV in the second, and that gain is counted. One that runs out of steps may have up to 50 meV left. The size correction (after Kumagai and Oba) uses a static permittivity of 6.7 to 10.2 by axis.", "The remaining notes are on the crystal's structure and ground state.", "r²SCAN puts Cu's and Ag's filled d levels too high, so such a compound's gap is typically 0.8 to 1.5 eV too narrow, and can close."], "caution": "Some of these results are doubtful; see the notes after them.", "structure": {"cell": {"a": 2.845, "c": 16.943}, "sites": [["Cu", "3a", 0, 0, 0], ["Al", "3b", 0, 0, 0.5], ["O", "6c", 0, 0, 0.1098]], "relaxed_in": "r²SCAN", "starting_structure": "a calculated one from the Materials Project"}, "values": {"host_band_gap_eV": 3.48, "stable_charges": [0, -1], "transition_levels": [{"charges": "0/-1", "above_valence_band_eV": 0.14, "below_conduction_band_eV": 3.34, "kind": "probably a shallow acceptor"}], "formation_energy_with_fermi_level_at_valence_band_top_eV": {"0": 1.83, "-1": 1.97}, "formation_energy_with_fermi_level_in_mid_gap_eV": 0.23, "growth_for_these_energies": {"favours_the_defect": "most", "chemical_potentials_from_elements_at_0_K_eV": {"Cu": -0.21}, "in_equilibrium_with": ["solid Al₂O₃ from the Materials Project", "solid CuO from the Materials Project"]}, "opposite_growth": {"chemical_potentials_from_elements_at_0_K_eV": {"Cu": 0.0}, "in_equilibrium_with": ["elemental Cu"], "adds_to_formation_energy_eV": 0.21}, "unpaired_electrons": {"0": 1, "-1": 0}}, "ground_state": {"method": "r²SCAN", "program": "our DFT code", "energy_above_hull_meV_per_atom": 0, "magnetic_order": "none"}, "notes_on_the_results": {"notes": ["Aligned by the mean electrostatic potential, HSE06's valence-band top lies 0.87 eV below r²SCAN's, and its conduction-band bottom 0.35 eV above r²SCAN's, whose gap is 2.26 eV with the supercell's settings. Unless it is said below, a deep level stays put while those edges move, so its depth changes by that edge's shift.", "At a charge of 0 the hole has a wide orbital made of the band's own states, so that hole's energy is counted from the valence-band top, and moves with it from r²SCAN to HSE06.", "At a charge of −1, its 2 nearest O (at first 1.86 Å away) move about 0.05 Å outwards. At a charge of 0, with one unpaired electron, its 2 nearest O (at first 1.86 Å away) move about 0.05 Å outwards.", "With the Fermi level at the valence-band top, the formation energy is 2.24 eV at a charge of +1. By these runs that charge is never stable, and in a larger cell the defect may not keep it.", "O₂ is taken as no richer than at 1000 K and 1 bar, and all else is at 0 K. With the Fermi level less than 1.51 eV below the conduction-band bottom its energy is below zero, so it would form until it had pushed the Fermi level back.", "The level (0/−1) is probably shallow, since nearly all of its depth is the correction for the cell's size. HSE06 often makes so wide a gap too narrow, by a few tenths of an eV or, in the widest, by over 2 eV, so levels may lie further from one edge or both than is given, and one just inside the true gap may be missed. The edges' error also passes into the formation energies of charged states, and of those with a shallow or localised carrier."]}, "run_times": {"this_property": ["Our DFT code, r²SCAN single point (4 atoms, 256 k-points): 4 s on 4 vCPUs (Intel Xeon).", "Our DFT code, HSE06 single point with band energies (4 atoms, 256 k-points, bands at 5 k-points): 23 s on 16 vCPUs (AMD EPYC).", "Our DFT code, r²SCAN single point with band energies (4 atoms, 500 k-points, bands at 4 k-points): 5 s on 4 vCPUs (AMD EPYC).", "Our DFT code, r²SCAN DFPT Γ-point phonons, permittivity and Born charges with their ground state (4 atoms, 400 k-points, further k-points of its own for the field's response): 13 s on 4 vCPUs (AMD EPYC).", "pydefect, finite-size charge corrections, 8 runs: 2 to 3 s each on 4 vCPUs, summing to 17 s.", "Its runs, timed or not, include those on the perfect crystal, and any on an element, but not those behind its hull of competing phases."]}}